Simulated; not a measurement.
{"formula": "Y3AuS6", "space_group": "P-1", "property": "elastic stiffness", "method": {"name": "r²SCAN, from the stresses under strains of about 1% with the atoms relaxed, at 0 K", "program": "dft", "known_error": "In our tests of r²SCAN on semiconductors and insulators without moments, the bulk modulus was typically 6% from the measured one (167 crystals), and the shear modulus 4%, mostly too high (57)."}, "notes": ["The constants are the independent ones, in Voigt's notation, with x along a and y in the plane of a and b.", "The first three moduli are a polycrystal's, as Hill's means of Reuss's and Voigt's bounds, and they give the sound speeds and the Debye temperature. The hydrostatic bulk modulus is a single crystal's, in the limit of zero pressure. The minimum conductivity is Cahill's estimate of what vibrations alone would carry in the same solid fully disordered, at high temperature, and isn't the crystal's.", "An elastically stable crystal can still have unstable vibrations.", "The values leave out spin–orbit coupling."], "structure": {"cell": {"a": 4.182, "b": 6.691, "c": 8.486, "alpha": 88.7, "beta": 77.9, "gamma": 84.34}, "sites": [["Y", "1a", 0, 0, 0], ["Y", "2i", 0.3682, 0.5468, 0.2701], ["Au", "1b", 0, 0, 0.5], ["S", "2i", 0.1565, 0.6773, 0.5981], ["S", "2i", 0.172, 0.1694, 0.7052], ["S", "2i", 0.4436, 0.2635, 0.0324]], "relaxed_in": "r²SCAN", "starting_structure": "a calculated one from the Open Quantum Materials Database"}, "values": {"bulk_modulus_GPa": 72.1, "shear_modulus_GPa": 28.2, "young_modulus_GPa": 74.9, "poisson_ratio": 0.33, "elastically_stable": true, "elastic_constants_GPa": {"C11": 96.9, "C12": 53.1, "C13": 55.3, "C22": 155, "C23": 47.4, "C33": 112, "C44": 30.4, "C55": 34.4, "C66": 19.1, "C14": 0.9, "C15": 1.6, "C16": 7.3, "C24": -6.1, "C25": 9.4, "C26": 3.6, "C34": -1.9, "C35": 3.8, "C36": 8.8, "C45": 0.0, "C46": 7.5, "C56": -1.2}, "density_g_per_cm3": 4.72, "hydrostatic_bulk_modulus_GPa": 69.2, "bulk_modulus_bounds_GPa": [69.2, 75.0], "shear_modulus_bounds_GPa": [25.8, 30.6], "universal_anisotropy_index": 1.0, "bulk_over_shear_modulus": 2.55, "young_moduli_along_x_y_z_GPa": [62.3, 119, 76.0], "linear_compressibilities_along_x_y_z_per_TPa": [6.13, 3.11, 5.21], "longitudinal_sound_speed_km_per_s": 4.83, "transverse_sound_speed_km_per_s": 2.45, "mean_sound_speed_km_per_s": 2.74, "debye_temperature_K": 287, "minimum_lattice_thermal_conductivity_W_per_m_K": 0.67}, "ground_state": {"method": "r²SCAN", "program": "dft", "energy_above_hull_meV_per_atom": 66, "magnetic_order": "none"}, "notes_on_the_results": {"notes": ["The remaining notes are on the crystal's structure and ground state.", "At its size, the gap in r²SCAN is typically 20 to 40% too narrow, by our tests, and can be under half the real one."]}, "run_times": {"this_property": ["r²SCAN relaxation in a fixed cell for the elastic constants, 13 runs (10 atoms, 216 k-points): from 19 s (3 steps) to 32 s (5 steps) on 16 vCPUs (AMD EPYC), summing to 5.5 min."]}}